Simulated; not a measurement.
{"formula": "Dy5Mo2O12", "space_group": "C2", "property": "effective masses", "method": {"name": "r²SCAN+U without spin–orbit coupling or phonons, as the bare bands' conductivity masses, averaged over each edge's carriers at 300 K", "program": "Our DFT code and BoltzTraP2 26.3.1"}, "notes": ["A carrier's mass is the harmonic mean over directions.", "The distance to the next band is the least at one k-point, among the states within 0.1 eV of the edge.", "The masses are averaged over magnetic domains.", "Real 4f levels, which are left out, can lie within the gap, and then take the place of a band edge.", "The moments are held in their order, which a real crystal may have lost at 300 K. Another order, even of nearly the same energy, can halve or double a heavy mass.", "Values are capped at 50 mₑ. A heavier mass is only rough, and the interpolation's noise can make it far too light.", "These masses can depend strongly on the U, and with the same U two codes differed by a quarter in one of our tests. Real carriers in such a crystal may hop as small polarons, which are left out.", "The remaining notes are on the crystal's structure and ground state.", "Dy is calculated as trivalent, with its 4f electrons held in the core, so their moment and levels are left out. Its PAW file is pslibrary's, regenerated with an added f projector that was set by agreement with VASP.", "The gap in r²SCAN+U may be too narrow, but a U on Mo or W can also open a gap in a crystal that is really a metal.", "r²SCAN+U can choose the wrong magnetic order, or give one to a crystal that really has none.", "With a U, an order of the d orbitals can distort a crystal far more than it really does."], "caution": "Some of these results are doubtful; see the notes after them.", "values": {"electron_mass_mₑ": 3.1, "electron_masses_by_direction_mₑ": {"at 4° from a": 1.9, "along b": 3.0, "at 4° from the normal to the ab plane": 9.3}, "electron_density_of_states_mass_mₑ": 2.7, "effective_density_of_conduction_states_at_300_K_per_cm3": 1.1e+20, "distance_to_the_next_conduction_band_of_its_spin_eV": 0.12, "hole_mass_mₑ": 28, "hole_masses_by_direction_mₑ": {"at 3° from a": 13, "along b": 49, "at 3° from the normal to the ab plane": "over 50"}, "hole_density_of_states_mass_mₑ": 13, "effective_density_of_valence_states_at_300_K_per_cm3": 1.2e+21, "distance_to_the_next_valence_band_of_its_spin_eV": 0.79}, "structure": {"cell": {"a": 12.243, "b": 5.747, "c": 7.478, "beta": 107.97}, "sites": [["Dy", "2a", 0, 0, 0], ["Dy", "4c", 0.1866, 0.5044, 0.3231], ["Dy", "4c", 0.1951, 0.5001, 0.861], ["Mo", "2b", 0, 0.2391, 0.5], ["Mo", "2b", 0, 0.7944, 0.5], ["O", "4c", 0.0003, 0.5133, 0.6835], ["O", "4c", 0.0005, 0.0146, 0.2972], ["O", "4c", 0.1534, 0.7503, 0.0728], ["O", "4c", 0.1563, 0.2545, 0.0772], ["O", "4c", 0.1592, 0.7504, 0.582], ["O", "4c", 0.1687, 0.2665, 0.5839]], "relaxed_in": "r²SCAN+U (U = 2.7 eV on Mo)", "starting_structure": "a calculated one from the Materials Project"}, "ground_state": {"method": "r²SCAN+U", "program": "our DFT code", "energy_above_hull_meV_per_atom": 0, "magnetic_order_without_4f_moments": "antiferromagnetic"}, "notes_on_the_results": {"notes": ["Holes: 12.8 mₑ at 3° from a, 49.0 along b and 110 at 3° from the normal to the ab plane, with a harmonic mean of 27.9. Their density-of-states mass, with all bands and valleys, is 13.3 mₑ. At the edge's own wavevector, the next band of its spin lies 0.88 eV lower. Among the states within 0.1 eV of the edge, that vertical distance falls to about 0.79 eV.", "The magnetic cell is twice as large as the crystal's primitive cell. That folds the bands, so the next band can be the same one, brought from another wavevector.", "The remaining notes are on the crystal's structure and ground state.", "The crystal's relaxation began in space group C2/m with 19 atoms in the primitive cell, and didn't keep that symmetry.", "A U works against bonds between atoms of Mo or W, and favours moments in their place: in our tests with r²SCAN, it removed the pairs of MoO₂'s measured structure, and took the real La₂Mo₂O₇ from 9 to 67 meV per atom above the hull. Here such atoms have moments and lie near enough to bond, so those moments, the structure and any gap may be false."], "on_the_method": {"known_error": "We have no test on magnets or on bands as narrow as its electrons' and holes', whose masses depend strongly on the functional and the U, and whose real carriers often hop as small polarons."}}, "run_times": {"this_property": ["Our DFT code, r²SCAN+U single point with band energies, 5 runs (38 atoms, 90 k-points, spin-polarised): from 2.8 min (bands at 32 k-points) to 7.3 min (bands at 320 k-points) on 16 vCPUs (AMD EPYC), summing to 26 min.", "BoltzTraP2, band interpolation and Boltzmann transport (38 atoms, 8 bands, 294 irreducible k-points): 5 s on 4 vCPUs (AMD EPYC).", "Together these used 6.9 vCPU-hours."]}}